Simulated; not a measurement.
{"formula": "InAs", "space_group": "F-43m", "property": "sound speeds, the Debye temperature, and rough estimates of the thermal conductivity", "method": {"name": "Christoffel's equation for sound, starting from the crystal as relaxed in PBE+D3", "program": "dft", "run_in": "PBE+D3", "by_quantity": ["Debye temperature, longitudinal speed of sound, transverse speed of sound: PBE+D3, from the elastic constants"], "in_general": "The elastic constants, from strained cells in the ground state's own method, give the speeds and the Debye temperature. Cahill's model gives the conductivity of a glass, and Slack's formula a rough one for the crystal, with no scattering calculated and the anharmonicity guessed from Poisson's ratio. In our test on 51 measured crystals, with r²SCAN's elastic constants, Slack's was typically off by a factor of 2.6, either way. The ground state's own program gives the stresses. Our own scripts fit the elastic constants to them, and apply the published formulas."}, "structure": {"cell": {"a": 6.111}, "sites": [["In", "4a", 0, 0, 0], ["As", "4c", 0.25, 0.25, 0.25]], "relaxed_in": "PBE+D3", "starting_structure": "a measured one from the Crystallography Open Database"}, "values": {"longitudinal_sound_speed_of_a_polycrystal_in_km/s": 3.99, "shear_sound_speed_of_a_polycrystal_in_km/s": 2.15, "Debye_mean_of_the_sound_speeds_in_km/s": 2.38, "highest_sound_speed_in_any_direction_in_km/s": 4.25, "lowest_sound_speed_in_any_direction_in_km/s": 1.72, "acoustic_impedance_of_a_polycrystal_in_MRayl": 22.0, "Debye_temperature_from_the_elastic_constants_in_K": 232, "least_lattice_thermal_conductivity_at_300_K_by_Cahill's_model_in_W/(m_K)": 0.47, "lattice_thermal_conductivity_at_300_K_by_Slack's_formula_in_W/(m_K)": null}, "notes_on_the_results": {"notes": ["Sound, from the elastic constants by the DFT code's PBE+D3: in a polycrystal 3.99 km/s lengthwise and 2.15 in shear, from a bulk modulus of 53.8 GPa, a shear modulus of 25.5 GPa and a density of 5.52 g/cm³. Its acoustic impedance is 22.0 MRayl.", "The three waves' speeds in km/s are 3.70, 2.50 and 2.50 along a. Over all directions they range from 1.72 to 4.25.", "Debye temperature: 232 K, from a mean speed of 2.38 km/s, which is over the single crystal's directions and weights the slowest waves most.", "Cahill's model gives 0.47 W/(m K) at 300 K for the conductivity that its lattice would have as a glass, which is roughly the least that it could have.", "In PBE+D3 it is a metal, whose electrons carry and scatter heat, so Slack's estimate is left out."]}, "run_times": {"this_calculation": ["PBE+D3 relaxation in a fixed cell for the elastic constants, 2 runs (2 atoms, 19×19×19 k-mesh, 3 steps): 47 to 74 s each on 16 vCPUs (Intel Xeon)."]}}